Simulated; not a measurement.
{"formula": "NaLuP2S6", "space_group": "P-1", "property": "surface energy and band edges", "of": {"face": "(0 1 1)", "termination": "S, with Na at 0.25 Å beneath it as cut"}, "method": {"name": "r²SCAN on a slab, with HSE06 for the band edges that are marked so", "program": "dft", "known_error": "In our tests on ten faces, ionisation energies were on average 0.4 eV off in HSE06 and 0.8 in r²SCAN, and up to 1.1 and 1.7 too low (MgO), and seven faces' affinities 0.3 and 0.4 eV off on average, and up to 0.9 and 1.2; the surface energy is untested."}, "notes": ["The cut breaks 5.2 Na–S (2.89 to 3.35 Å) and 2.6 Lu–S (2.88 Å) bonds per nm², for the two new faces together.", "The slab is bare and stoichiometric. A learned potential (PET-OMat) chose its cut and starting positions, from which r²SCAN relaxed it, with its middle held. A reconstruction may have been missed.", "The remaining notes are on the crystal's structure and ground state.", "The gap in r²SCAN is typically 20 to 30% too narrow, by our tests."], "caution": "Some of these results are doubtful; see the notes after them.", "structure": {"cell": {"a": 6.841, "b": 7.044, "c": 9.27, "alpha": 86.76, "beta": 87.65, "gamma": 88.15}, "sites": [["Na", "2i", 0.0305, 0.1067, 0.2282], ["Lu", "2i", 0.4643, 0.6164, 0.2386], ["P", "2i", 0.1536, 0.5358, 0.5217], ["P", "2i", 0.4335, 0.8924, 0.9354], ["S", "2i", 0.1635, 0.526, 0.7405], ["S", "2i", 0.1996, 0.7968, 0.0564], ["S", "2i", 0.2049, 0.7918, 0.4233], ["S", "2i", 0.33, 0.3339, 0.4325], ["S", "2i", 0.355, 0.3197, 0.0582], ["S", "2i", 0.3758, 0.0248, 0.7438]], "relaxed_in": "r²SCAN", "starting_structure": "a measured one from the Crystallography Open Database", "slab": {"atoms": 60, "thickness_A": 17.3, "surface_cell": {"a": 6.84, "b": 11.32, "gamma": 90.8}}}, "values": {"surface_energy_J_per_m2": 0.14, "ionisation_energy_eV": 6.12, "electron_affinity_eV": 3.22, "ionisation_energy_hse06_eV": 6.5, "electron_affinity_hse06_eV": 2.94, "gap_at_face_eV": 2.91, "tensile_surface_stress_averaged_over_directions_N_per_m": 0.1, "outer_atoms_move_out_from_slab_middle_A": {"S": -0.11}}, "ground_state": {"method": "r²SCAN", "program": "dft", "energy_above_hull_meV_per_atom": 0, "magnetic_order": "none"}, "notes_on_the_results": {"notes": ["The face is weakly bound and r²SCAN lacks long-range dispersion forces, so its surface energy may be too low."]}, "run_times": {"this_property": ["The learned potential PET-OMat, first guess at the structure, which DFT may not use (20 atoms): 11 s on 4 vCPUs (AMD EPYC).", "The learned potential PET-OMat, screening and relaxations of candidate slabs, 3 runs (at most 128 atoms): from 68 s (1 face) to 11 min (15 faces) on 16 vCPUs, summing to 14 min.", "r²SCAN relaxation in a fixed cell, 6 runs (cell with vacuum): from 27 s (40 atoms, 6 k-points, 5 steps) to 2.4 min (120 atoms, 4 k-points, 7 steps) on 16 vCPUs, summing to 5.8 min.", "r²SCAN single point, 10 runs: from 9 s (20 atoms, 48 k-points) to 73 s (120 atoms, 6 k-points, cell with vacuum) on 16 vCPUs (AMD EPYC), summing to 4.0 min.", "r²SCAN single point, 2 runs (20 atoms, 30 k-points): 15 to 18 s each on 4 vCPUs (AMD EPYC).", "r²SCAN single point with band energies, 3 runs (6 k-points, cell with vacuum): from 58 s (60 atoms, bands at 17 k-points) to 2.4 min (120 atoms, bands at 14 k-points) on 16 vCPUs, summing to 4.4 min.", "r²SCAN single point with band energies, 2 runs (20 atoms, bands at 1 k-point): 11 s (18 k-points) and 14 s (24 k-points) on 4 vCPUs (AMD EPYC).", "HSE06 single point with band energies (20 atoms, 24 k-points, bands at 3 k-points): 24 s on 32 vCPUs (Intel Xeon).", "HSE06 single point, 3 runs (cell with vacuum): from 59 s (40 atoms, 4 k-points) to 1.9 min (80 atoms, 2 k-points) on 16 vCPUs (AMD EPYC), summing to 3.9 min.", "Together these used 8.9 vCPU-hours.", "These runs were for 3 cuts of its faces together."]}}